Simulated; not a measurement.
{"property": "formation energy and charge levels of a defect in a 2D semiconductor or insulator", "host": "monolayer WS₂ (2H)", "formula": "WS2", "defect": "Sc on a site of S", "symbol": "Sc_S", "series": ["Atoms on a site of S, in monolayer WS₂, with what is put in changing", "Monolayers with Sc on the site of an anion, with the host changing"], "method": "Plane-wave PAW DFT in our DFT code, on a free-standing monolayer that repeats only in its plane, with no symmetry and no vibrations. r²SCAN+rVV10 made 73 rough relaxations in a cell of 48 sites at one k-point, from different sites, remade bonds, random moves and net spins, and from the lowest neutral shapes among 120 relaxations in the learned potential PET-MAD and in another. r²SCAN+rVV10 relaxed the lowest few at each charge in the main cell of 108 sites at Γ, and HSE06, which has no dispersion here, relaxed the lowest few of those, and each charge's shape at the next. r²SCAN+rVV10 also tried HSE06's lowest. rev-vdW-DF2 relaxed only r²SCAN+rVV10's lowest, or failing that HSE06's. Each of these three functionals has its own lattice, which is held. Forces were brought under 0.025 eV/Å. The charges from −2 to +2 were tried. The screened hybrid is a single point on HSE06's structure. It is r²SCAN with a share of exact exchange that follows the sheet's calculated screening, from 7% at short range to 100% at long range. Spin–orbit coupling is only in the values that name it, which are single points with any moment along the normal. Each listed charge's lowest state in the main cell was tested by our DFT code's search for lower electronic states. A charged cell is corrected to a lone defect by our own form of the dielectric-slab correction (after Komsa and others, Phys. Rev. X 4, 031044), with r²SCAN+rVV10's static polarisabilities and the far atoms' potentials.", "lab_check_and_known_error": "This kind missed its lab check for levels, sites and ionisation energies, and passed it for the type of doping. The levels were measured by tunnelling in Mo and W dichalcogenides on substrates, while these sheets are free, and are themselves uncertain by 0.1 to 0.35 eV. With spin–orbit shifts added, HSE06's one-electron levels missed 21 measured depths by 0.30 eV on average (14% of the gap, against a mark of 10%), mostly by being shallower, and ordered 87% of clearly different pairs rightly. Its charge transition levels missed 12 by 0.29 eV (15%), the screened hybrid's by 0.27 (14%), and both ordered only 55% rightly. HSE06 had the measured type of doping in 24 of 26 cases, and the site, shape or spin in 10 of 14, some of them measured on thicker crystals, and two hosts' ionisation energies missed by 3% on average. Before doubtful measurements were set aside those were 25 of 29, 10 of 15 and, for three hosts, 6%. No formation energy was checked against a measurement. In r²SCAN+rVV10, and mostly in Mo and W dichalcogenides, a cell about twice as large moved formation energies and levels by 0.02 eV on average (under 1% of the mean energy or gap), though a shallow carrier's can move by 0.2. In that functional VASP repeated 49 formation energies to 0.02 eV on average (0.7% of their mean size), and 99 levels to under 0.01 eV (0.3% of the gap). In 59 cases from across this kind, a search with three times the starts found an HSE06 state that was over 0.1 eV lower (4% of a typical gap) at 10 of 195 charges, by up to 0.85 eV, though at none in a Mo or W dichalcogenide.", "definitions": "A defect counts as named while its guests stay near their sites and no other atom leaves its own by most of a bond. Other defects of the same atoms, such as swaps, weren't searched in full. Charge transition levels are thermodynamic, between the lowest shapes and spins found at each charge, and include the weakly screened energy of charging a sheet in vacuum. Of the band gaps, only the screened hybrid's and G₀W₀'s have that energy too, so a level just beyond another method's edge (a negative depth) can be inside a free sheet's gap. The screened hybrid's depths can be a few tenths of an eV too large, as its gap is mostly wider than G₀W₀'s and lacks spin–orbit coupling. A substrate or a dielectric would narrow the gap, and make donors and acceptors shallower. A carrier spreads over the cell if its mean weight on the outer half of the atoms is over 60% of that on all. A charge that is only such a carrier isn't counted, and a method that doesn't hold a charge has no value for its levels. A defect that is positive at mid-gap acts as a donor, and one that is negative as an acceptor, while a neutral one may still be a deep trap. There two charges are given where a level lies within 0.1 eV, and a neutral defect's spread carrier counts as given up. The screening length is 2π times the in-plane polarisability. One-electron levels are Kohn–Sham eigenvalues above that method's valence band, aligned by the far atoms with no charge correction. They're among the ten bands on either side of the last filled one, less those that spread over the cell. Without spin or spin–orbit coupling each holds two electrons. HSE06's solid reservoirs have r²SCAN+rVV10's cells, which are scaled to its own minimum unless they hold layers, chains or molecules. In a limit that is rich in one of the host's elements, the monolayer sets the other's, and no further compound is considered. A method in which the monolayer is unstable against its elements has no such limits. Heights count from the bent sheet, and nearest atoms are in Å from the defect's middle, with z along the normal. Moments are Hirshfeld's. A small v is a vacancy.", "notes": ["Sc_S(+1) is counted, in r²SCAN+rVV10 and the runs that start from it, with a net spin of 2 μB and another shape. There: One Sc lies 0.60 Å outwards and 0.36 Å sideways from a site of S, with 4 W at 2.79 (×2), 3.06 and 3.92 Å and 4 S at 2.80 (×2), 3.11 and 3.14 Å.", "Sc_S(+1) has another spin within 0.05 eV in HSE06, so its spin is undecided.", "In HSE06 the level to the charge +2 lies well inside the valence band, and isn't listed.", "At the charge -2, r²SCAN+rVV10 didn't hold a further electron at the defect."], "host_values": {"lattice_constants_Å": {"HSE06": [3.159], "r²SCAN+rVV10": [3.17], "rev-vdW-DF2": [3.173]}, "bonds_in_HSE06_Å": {"W–S": [2.4]}, "band_gap_eV": {"HSE06": 2.36, "screened hybrid": 2.93, "r²SCAN+rVV10": 1.97, "rev-vdW-DF2": 1.86, "r²SCAN+rVV10 with spin–orbit coupling": 1.71, "G₀W₀ from r²SCAN, on HSE06's structure": 2.7}, "valence_band_from_the_vacuum_eV": {"HSE06": -6.11, "screened hybrid": -6.43, "r²SCAN+rVV10": -5.95, "rev-vdW-DF2": -5.93, "r²SCAN+rVV10 with spin–orbit coupling": -5.72}, "static_screening_length_in_r²SCAN+rVV10_Å": 37.7, "formation_energy_eV_per_formula_unit": {"HSE06": -2.74, "r²SCAN+rVV10": -2.55, "rev-vdW-DF2": -2.49}}, "formation_energy_when_neutral_eV": {"from hcp Sc and α-S": {"HSE06": 2.32, "r²SCAN+rVV10": 2.32, "rev-vdW-DF2": 2.33}, "on the two limits": "They are lower bounds, since a guest's own compounds with the host's elements may form first, which can raise them by several eV.", "W-rich, with Sc from hcp Sc": {"HSE06": 0.95, "r²SCAN+rVV10": 1.05, "rev-vdW-DF2": 1.09}, "S-rich, with Sc from hcp Sc": {"HSE06": 2.32, "r²SCAN+rVV10": 2.32, "rev-vdW-DF2": 2.33}}, "charge_with_the_Fermi_level_at_mid_gap": {"HSE06": "0", "screened hybrid": "0", "r²SCAN+rVV10": "0", "rev-vdW-DF2": "0"}, "charges_stable_within_the_gap": {"HSE06": [1, 0, -1], "screened hybrid": [1, 0, -1]}, "charge_transition_levels": [{"transition": "(+1/0)", "caution": "Some of these results are doubtful; see the notes after them.", "from_the_vacuum_eV": {"HSE06": -5.58, "screened hybrid": -5.64, "r²SCAN+rVV10": -5.61, "rev-vdW-DF2": -5.73, "r²SCAN+rVV10 with spin–orbit coupling": -5.59}, "above_the_valence_band_eV": {"HSE06": 0.53, "screened hybrid": 0.79, "r²SCAN+rVV10": 0.34, "rev-vdW-DF2": 0.2, "r²SCAN+rVV10 with spin–orbit coupling": 0.13}, "below_the_conduction_band_eV": {"HSE06": 1.83, "screened hybrid": 2.13, "r²SCAN+rVV10": 1.63, "rev-vdW-DF2": 1.67, "r²SCAN+rVV10 with spin–orbit coupling": 1.58}, "notes_on_the_results": {"caution": ["At the charge +1, r²SCAN+rVV10 has another shape or spin than HSE06, and rev-vdW-DF2 starts from that."]}}, {"transition": "(0/-1)", "from_the_vacuum_eV": {"HSE06": -4.36, "screened hybrid": -4.37, "r²SCAN+rVV10": -4.38, "rev-vdW-DF2": -4.51, "r²SCAN+rVV10 with spin–orbit coupling": -4.37}, "above_the_valence_band_eV": {"HSE06": 1.75, "screened hybrid": 2.06, "r²SCAN+rVV10": 1.57, "rev-vdW-DF2": 1.42, "r²SCAN+rVV10 with spin–orbit coupling": 1.35}, "below_the_conduction_band_eV": {"HSE06": 0.61, "screened hybrid": 0.87, "r²SCAN+rVV10": 0.4, "rev-vdW-DF2": 0.44, "r²SCAN+rVV10 with spin–orbit coupling": 0.36}}], "agreement_of_the_methods": "HSE06, r²SCAN+rVV10 and rev-vdW-DF2 agree on the sign of the formation energy from the elements, and span 0.01 eV, or 0% of the largest. HSE06, screened hybrid, r²SCAN+rVV10 and rev-vdW-DF2 agree on its charge at mid-gap. From the vacuum, the 4 functionals' (+1/0) levels span 0.15 eV, or 6% of HSE06's gap. From the vacuum, the 4 functionals' (0/-1) levels span 0.15 eV, or 6% of HSE06's gap.", "states": [{"charge": 1, "method": "HSE06", "net_spin_μB": 0, "structure": "One Sc lies 0.58 Å outwards and 0.59 Å sideways from a site of S, with 5 W at 2.64, 3.04 (×2) and 3.97 (×2) Å and 4 S at 2.65 (×2) and 3.09 (×2) Å.", "Bader_charges_e": ["Sc +1.54"], "one_electron_levels_in_the_gap_eV": {"HSE06": ["0.14: filled, 54% on W, 25% on S, 21% on Sc", "1.31: empty, 50% on W, 25% on S, 25% on Sc", "2.20: empty, 35% on W, 33% on S, 32% on Sc"], "r²SCAN+rVV10 with spin–orbit coupling": ["0.56: empty", "0.78: empty", "1.54: empty", "1.59: empty"]}, "charge_correction_eV": 0.91, "nearest_atoms": ["Sc 0.00 0.00 2.04", "W -0.60 -2.03 -0.14", "W -2.06 0.50 -0.14", "W 1.11 0.64 -0.26", "S 2.57 -0.27 1.46", "S 1.05 2.36 1.46", "S -2.01 2.29 1.50", "S 0.98 -2.88 1.50", "S -3.61 -0.34 1.48", "S -2.10 -2.95 1.48", "S -0.51 -0.29 -1.77"], "next_states_found": [{"higher_by_eV": {"HSE06": 0.01}, "net_spin_μB": 2, "structure": "One Sc lies 0.60 Å outwards and 0.36 Å sideways from a site of S, with 4 W at 2.80 (×2), 3.06 and 3.91 Å and 4 S at 2.80 (×2) and 3.12 (×2) Å."}]}, {"charge": 0, "method": "HSE06", "net_spin_μB": 1, "structure": "One Sc lies 0.50 Å outwards and 0.39 Å sideways from a site of S, with 4 W at 2.74 (×2), 2.99 and 3.83 Å and 4 S at 2.75 (×2), 3.13 and 3.15 Å.", "largest_moments_μB": ["W 0.38", "Sc 0.31", "W 0.07", "W 0.06"], "Bader_charges_e": ["Sc +1.46"], "one_electron_levels_in_the_gap_eV": {"HSE06": ["0.45: up, filled, 51% on W, 25% on Sc, 24% on S", "0.53: up, filled, 51% on W, 25% on S, 24% on Sc", "0.59: down, filled, 51% on W, 26% on Sc, 23% on S", "1.72: down, empty, 53% on W, 26% on S, 21% on Sc"], "r²SCAN+rVV10 with spin–orbit coupling": ["0.32: filled", "0.38: filled", "0.45: filled", "1.08: empty"]}, "nearest_atoms": ["Sc 0.00 0.00 1.96", "W -1.85 1.06 -0.13", "W -0.37 -1.63 -0.21", "W 1.22 1.13 -0.21", "S 2.70 0.20 1.48", "S 1.17 -2.45 1.48", "S -1.85 2.84 1.48", "S -3.39 0.16 1.48", "S 1.19 2.85 1.46", "S -1.88 -2.47 1.46", "S -0.34 0.19 -1.76"]}, {"charge": -1, "method": "HSE06", "net_spin_μB": 0, "structure": "One Sc lies 0.43 Å outwards from a site of S, with 3 W at 2.76 Å and 6 S at 3.08 Å.", "Bader_charges_e": ["Sc +1.41"], "one_electron_levels_in_the_gap_eV": {"HSE06": ["0.01: filled, 56% on W, 43% on S", "0.97 (×2): filled, 52% on W, 24% on Sc, 24% on S"], "r²SCAN+rVV10 with spin–orbit coupling": ["0.79 (×2): filled", "0.85 (×2): filled"]}, "charge_correction_eV": 0.7, "nearest_atoms": ["Sc 0.00 0.00 1.88", "W -1.57 0.91 -0.20", "W 0.00 -1.81 -0.20", "W 1.57 0.91 -0.20", "S -1.52 2.64 1.46", "S 1.52 2.64 1.46", "S -3.05 0.00 1.46", "S -1.53 -2.64 1.46", "S 1.53 -2.64 1.46", "S 3.05 0.00 1.46", "S 0.00 0.00 -1.76"]}], "run_times": ["r²SCAN+rVV10 single point in our DFT code (48 atoms): 13 s on 4 vCPUs (AMD EPYC).", "r²SCAN+rVV10 rough relaxations of the search, up to eight in turn, in our DFT code, 19 runs (48 atoms): 41 to 3,524 s each on 4 vCPUs (AMD EPYC 9755).", "relaxations with a learned potential, and not DFT (48 atoms): 8 s on one shared H100.", "relaxations with the learned potential PET-MAD, and not DFT (48 atoms): 118 s on 16 vCPUs (AMD EPYC).", "r²SCAN+rVV10 single point in our DFT code, 6 runs (108 atoms): 21 to 105 s each on 16 vCPUs (AMD EPYC, AMD EPYC 9755, Intel Xeon 6975P-C).", "r²SCAN+rVV10 relaxation in our DFT code, 7 runs (108 atoms): 71 to 365 s each on 16 vCPUs (AMD EPYC 9755, Intel Xeon 6975P-C, Intel Xeon Platinum 8259CL).", "HSE06 single point in our DFT code (108 atoms): 15 s on one H200.", "HSE06 relaxation in our DFT code, 12 runs (108 atoms): 12 to 60 s each on one H100.", "HSE06 search for a lower electronic state in our DFT code, 5 runs (108 atoms): 31 to 55 s each on one H100.", "r²SCAN+rVV10 search for a lower electronic state in our DFT code, 5 runs (108 atoms): 241 to 835 s each on 16 vCPUs (AMD EPYC 9755, Intel Xeon 6975P-C).", "screened hybrid single point in our DFT code (108 atoms): 20 s on one H200.", "screened hybrid single point with a search for a lower electronic state in our DFT code, 4 runs (108 atoms): 34 to 77 s each on one H100.", "rev-vdW-DF2 single point in our DFT code (108 atoms): 19 s on 16 vCPUs (AMD EPYC).", "rev-vdW-DF2 relaxation with a search for a lower electronic state in our DFT code, 4 runs (108 atoms): 73 to 234 s each on 16 vCPUs (AMD EPYC 9755, Intel Xeon 6975P-C).", "r²SCAN+rVV10 spin–orbit single point in our DFT code (108 atoms): 9 s on one H200.", "r²SCAN+rVV10 spin–orbit single point with a search for a lower electronic state in our DFT code, 4 runs (108 atoms): 20 to 53 s each on one H100."]}